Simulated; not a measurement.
{"formula": "SrNi6Ga4", "space_group": "P-6m2", "property": "optical response and colour of a metal", "method": {"name": "r²SCAN", "program": "dft", "known_error": "In our tests on 21 metals, its reflectance near 633 nm missed the measured one by 4 percentage points in the median, but by 19 to 28 in copper, TiN and AuAl₂, and in an earlier test by 38 in VN."}, "notes": ["The spectrum is that of independent particles, without local fields or spin–orbit coupling. The free electrons' damping isn't calculated, but taken as 0.1 eV. The transitions between bands are smeared by 0.1 eV, and their lifetimes, which would smooth peaks and dips, are left out.", "A reflectance is a flat surface's at normal incidence, and the colour is that of its mirror reflection in daylight. They and ε are means over polarisations. The film is free-standing and has that mean ε, and the sunlight is AM1.5G. The sphere is far smaller than the wavelength, and a value for a range is a mean over photon energy. The dip is the lowest clear local minimum from 390 to 750 nm, and its place is only rough.", "The lowest plasmon is taken as the first energy at which ε₁ rises through zero with an ε₂ under 2, or under 5 if that zero is sharp. The strongest peak of energy loss can lie far higher. Over 8 eV ε₁ often grazes zero, so the plasmon can be many eV wide, and another zero could have counted. Its energy hasn't been tested against measurement."], "values": {"unscreened_plasma_energy_of_free_electrons_eV": 3.48, "least_unscreened_plasma_energy_over_polarisations_eV": 3.22, "polarisation_of_plasmon_and_onset": "across c", "lowest_plasmon_eV": 14.19, "interband_onset_eV": null, "reflectance_percent": {"450 nm": 47, "550 nm": 55, "633 nm": 59, "650 nm": 60}, "permittivity_at_633_nm": {"ε1": -5.5, "ε2": 17}, "dip_in_reflectance": {"wavelength_nm": 390, "reflectance_percent": 41}, "interband_ε2": {"0.5 eV": 83, "0.75 eV": 47, "1 eV": 39, "1.25 eV": 34, "1.5 eV": 25, "2 eV": 17, "3 eV": 9.3, "5 eV": 6.3}, "plasmonic_quality_−ε1/ε2_at_633_nm": 0.32, "colour_CIELAB": {"L*": 79, "a*": -1, "b*": 8, "C*": 8}, "sunlight_absorbed_by_an_opaque_piece_percent": 40, "daylight_through_a_10_nm_film_percent": 28, "width_of_hyperbolic_range_eV": 0.0, "absorption_of_a_small_sphere_in_water_um2_per_um3": {"400 to 700 nm": 21, "700 to 1350 nm": 5.0}, "mean_interband_ε2_from_800_to_2500_nm": 42}, "structure": {"cell": {"a": 6.826, "c": 3.827}, "sites": [["Sr", "1a", 0, 0, 0], ["Ni", "3j", 0.5343, 0.4657, 0], ["Ni", "3k", 0.2101, 0.7899, 0.5], ["Ga", "1c", "1/3", "2/3", 0], ["Ga", "3k", 0.7982, 0.2018, 0.5]], "relaxed_in": "r²SCAN", "starting_structure": "a calculated one from the Alexandria database"}, "ground_state": {"method": "r²SCAN", "program": "dft", "energy_above_hull_meV_per_atom": 73, "magnetic_order": "none"}, "notes_on_the_results": {"notes": ["The free electrons' plasma energy is 3.48 eV (3.6 across c and 3.2 along c). The plasmon is given for light polarised across c, where the crystal conducts best. That polarisation's ε₁ first rises through zero at 2.93 eV, but with an ε₂ of 8.9 that is too damped to count as a plasmon. The lowest zero that is sharp, or has little loss, is the plasmon at 14.19 eV.", "For light polarised across c, the ε₂ of the transitions between bands is already over 1 at 0.3 eV, the lowest energy that is looked at, so no onset is given. A clear window, in which it stays under 1 just above the plasmon, is looked for only where the plasmon lies under 5 eV.", "The absorption of a small sphere of it in water has no strong, clear peak between 0.5 and 5 eV, but rises to 81 μm² per μm³ by 5 eV. The sphere's plasmon needs ε₁ near −3.5 and a small ε₂.", "From 2.93 eV to 3.58 eV, ε₁ is negative for one polarisation and positive for another, and that is the widest of several such stretches. But to count as hyperbolic it has to be larger in size than ε₂ in both, and no such range is 0.05 eV wide. Within that stretch it comes nearest at 3.46 eV, where ε is 1.6 + 11i across c and −1.6 + 11i along c."]}, "run_times": {"this_property": ["r²SCAN single point with independent-particle optics (11 atoms, 539 k-points, 172 bands, k·p interpolation between the k-points): 1.7 min on 4 vCPUs (AMD EPYC)."]}}